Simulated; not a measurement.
{"formula": "TlPO4·H2O", "space_group": "P-1", "property": "spin–orbit splittings at the band edges", "method": {"name": "r²SCAN with spin–orbit coupling", "program": "dft", "known_error": "In our tests on 11 semiconductors with no atom heavier than tellurium, r²SCAN's split-off energies were typically 5% under the measured ones (in Carrier and Wei, arXiv:cond-mat/0403409), while its gaps are usually too narrow, and its spin splittings have had only one test against measurement (Sakano et al., arXiv:1205.3005)."}, "notes": ["The bands, and so the gap, were made self-consistent with spin–orbit coupling, with no atom moved.", "The crystal has an inversion, which with time reversal keeps every level twofold, so no band's spins are split.", "Coordinates of k are in the reciprocal axes of the conventional cell.", "The remaining notes are on the crystal's structure and ground state.", "The gap in r²SCAN is typically 20 to 30% too narrow, by our tests."], "values": {"r²SCAN_gap_without_the_coupling_eV": 2.43, "r²SCAN_gap_with_the_coupling_eV": 2.44, "valence_top_at": "zone-boundary point k = (0.5, 0, −0.5)", "conduction_bottom_at": "Γ", "valence_spin_splitting_meV": 0, "valence_spin_splitting_coefficient_α_eV_Å": 0, "conduction_spin_splitting_meV": 0, "conduction_spin_splitting_coefficient_α_eV_Å": 0}, "structure": {"cell": {"a": 5.526, "b": 5.634, "c": 6.636, "alpha": 97.81, "beta": 95.11, "gamma": 106.72}, "sites": [["Tl", "2i", 0.1402, 0.2452, 0.2297], ["H", "2i", 0.42, 0.8696, 0.7851], ["H", "2i", 0.4161, 0.8683, 0.2697], ["P", "2i", 0.2303, 0.3718, 0.7483], ["O", "2i", 0.0584, 0.27, 0.543], ["O", "2i", 0.1467, 0.1644, 0.8856], ["O", "2i", 0.1902, 0.6183, 0.8515], ["O", "2i", 0.4358, 0.0495, 0.2835], ["O", "2i", 0.485, 0.5854, 0.2683]], "relaxed_in": "r²SCAN", "starting_structure": "a guess, made by putting other elements into another crystal's structure, and relaxing or resizing it with learned potentials"}, "ground_state": {"method": "r²SCAN", "program": "dft", "energy_above_hull_meV_per_atom": 0, "magnetic_order": "none"}, "notes_on_the_results": {"notes": ["Without the coupling, neither edge is a threefold level that lies clear of the other bands, so no split-off energy is given."]}, "run_times": {"this_property": ["r²SCAN+SOC single point with band energies (18 atoms, 48 k-points, with a search for the band edges over many further k-points): 8 s on 16 vCPUs (AMD EPYC)."]}}